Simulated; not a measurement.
{"formula": "La3HfP4", "space_group": "Cmmm", "property": "Bader charges", "method": {"name": "r²SCAN, with Bader's analysis of the density", "program": "our DFT code", "known_error": "In our tests on over 100 crystals, our DFT code's and VASP's mean charges of an element differed by 0.01 e in the median, and by about 0.3 e at most, in perchlorates, where our DFT code's match a calculation with all the electrons."}, "notes": ["A Bader charge is not an oxidation state: in a salt it's usually smaller, and in an alloy it also counts how the atoms share the space.", "Our own script averages the atoms' charges, and gives any maximum of the density on a bond between two like atoms of a non-metal or metalloid to those atoms.", "Electrons between the atoms, as in an electride, count as an atom's unless the density has a maximum there.", "The values leave out spin–orbit coupling."], "structure": {"cell": {"a": 8.298, "b": 11.646, "c": 4.111}, "sites": [["La", "2a", 0, 0, 0], ["La", "4f", 0.25, 0.25, 0.5], ["Hf", "2b", 0.5, 0, 0], ["P", "4h", 0.2759, 0, 0.5], ["P", "4i", 0, 0.2656, 0]], "relaxed_in": "r²SCAN", "starting_structure": "a calculated one from the Alexandria database"}, "values": {"mean_charges_e": {"La": 1.63, "Hf": 1.93, "P": -1.71}, "mean_basin_volumes_Å3": {"La": 21.8, "Hf": 15.0, "P": 29.6}}, "ground_state": {"method": "r²SCAN", "program": "our DFT code", "energy_above_hull_meV_per_atom": 69, "magnetic_order": "none"}, "run_times": {"this_property": ["Our DFT code, r²SCAN single point with Bader charges (8 atoms, 432 k-points): 32 s on 4 vCPUs (AMD EPYC)."]}}